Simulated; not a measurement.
{"step": "cyclo[CH2CH2CH2CH2CHCH]* → cyclo[CH2CH2CH2CHCHCH]* + H*", "face": "Ir(100)", "about": "Part of a network of reactions for the thermal atomic layer deposition of Ir on itself. The slab was cut from the crystal at rev-vdW-DF2's lattice (a = 3.859 Å), and is 7.7 Å thick, with its lowest 60% of atoms held. In rev-vdW-DF2 its surface energy is 22% above that of the lowest face that was tried, (111). In rev-vdW-DF2's tests of this slab with Cl, CO and an adatom, a finer k-mesh than the energies' moved an energy of adsorption by up to 0.009 eV (0.5%), a wider cell (where the site was the same) by 0.02 eV (0.9%), and more held layers by 0.06 eV (3.3%), where the percentages are of those energies' mean size. This face is as it was cut. A real clean Ir(100) takes on a denser, nearly hexagonal top layer, which many adsorbates undo, and which wasn't calculated.", "method": "Plane-wave PAW DFT in our DFT code. rev-vdW-DF2 made the structures and vibrations, from starts that learned potentials proposed, and r²SCAN+rVV10, optB88-vdW and RPBE are single points on those structures. optB88-vdW is close kin to rev-vdW-DF2, so their agreement shows little, and RPBE has no dispersion, so it binds large fragments too weakly. A star marks what is adsorbed. Each fragment is alone in its cell on a clean face, where a film that grows is crowded and rough. Energies are electronic, with no zero-point energy unless they say so. The slab is Ir80, with its lowest 48 atoms held, in a cell of 1.19 nm² by 25 Å, with a dipole correction. Its k-mesh is 2×2 shifted for structures and 3×3 shifted for energies, which are extrapolated from a Gaussian smearing of 0.2 eV. Each energy had a search for lower electronic states. rev-vdW-DF2's also tested for a magnet, and the other methods have spin only where it found one. Wavenumbers are with the slab held still, so by the reduced mass the stretch of a bond to one of its atoms is too low, by up to about half where that atom is much the lighter. Reactants and products are each at their lowest found, and apart, from runs that aren't among those timed here. Free molecules and solids were relaxed in rev-vdW-DF2 too, in cells and meshes of their own, and each method has one cutoff for them and the slab. Atoms count as bonded within 1.22 times the sum of their covalent radii plus 0.1 Å, and hollows of different stacking aren't told apart.", "search": "The learned potential PET-MAD began 18 scans and 40 guesses with the bonds half made, and refined the lowest, which it also tried at 24 other places. Another learned potential climbed from 32 copies of the lowest tops. DFT tried 3 of the lowest paths, and a lower one may exist. Moves between sites and conformers are taken to be faster than the step. One calculator jumped between all these structures, which is the likely cause of any warning on its trajectory's energy.", "known_errors": ["Against 15 barriers of small molecules on Ru, Rh, Ir and NiAl, derived from measurements (three are those of functionals that match molecular beams, one of them RPBE), the mean absolute error was 0.41 eV (46% of the mean size) in rev-vdW-DF2, 0.50 (55%) in r²SCAN+rVV10, 0.35 (39%) in optB88-vdW and 0.16 (18%) in RPBE. On average rev-vdW-DF2 put the 7 from the gas 0.56 eV (77%) too low, the 5 splittings on the surface 0.29 eV (31%) too low and the 3 recombinations 0.28 eV (22%) too high. In rev-vdW-DF2, 29 differences between them of over 0.2 eV (0.87 on average) were 58% off, and 86% had the right sign. So rev-vdW-DF2 missed our pass mark (0.2 eV and 25%, with differences under 50% off and 85% right in sign). RPBE met it. Trends between faces are barely tested. No measured case had a halogen, a precursor or a large ligand, or was on Mo or a silicide.", "A random 162 steps were searched again on PET-MAD alone, about three times as hard and from another seed. In rev-vdW-DF2 its top was over 0.1 eV lower (about 14% of a typical barrier) in 24, and that much higher in 11. Only 10 of the lower ones were converged saddles that lead to the products, and those were at most 0.5 eV lower.", "As a test of the program alone, VASP made r²SCAN+rVV10 single points on the same structures for 1099 steps of smaller fragments without spin. Its barriers differed from our DFT code's by a mean 0.004 eV (0.6% of their mean size), and by at most 0.03."], "outcome": "The top is a saddle that was converged on DFT's forces, with a negative curvature along its mode. DFT relaxations from its two sides gave the structures before and after it. Those could stop at 0.05 eV/Å, so either may be a shelf and no true minimum.", "top_above_the_reactants_eV": {"rev-vdW-DF2": 0.24, "r²SCAN+rVV10": 0.2, "optB88-vdW": 0.32, "RPBE": 0.37, "range": "0.17 eV, 60% of their mean size (0.12 eV without RPBE)"}, "top_above_the_free_molecule_eV": {"rev-vdW-DF2": -1.55, "r²SCAN+rVV10": -1.9, "optB88-vdW": -1.42, "RPBE": 0.03, "range": "1.93 eV, 158% of their mean size (0.48 eV without RPBE)", "signs": "too near zero to tell"}, "reaction_energy_eV": {"rev-vdW-DF2": -0.6, "r²SCAN+rVV10": -0.72, "optB88-vdW": -0.53, "RPBE": -0.39, "range": "0.33 eV, 59% of their mean size (0.19 eV without RPBE)", "signs": "agree"}, "rates": {"about": "By transition-state theory, at kT/h over the highest in free energy of the top and the two sides, with no tunnelling, diffusion or count of equivalent paths. Where two fragments meet, a constant is per site, and is to be multiplied by both coverages. The adsorbate's atoms vibrate harmonically on a rigid slab, with imaginary modes and those under 50 cm⁻¹ raised to that, which understates the entropy of what is loosely bound.", "°C": [200, 300, 400], "forward": {"rev-vdW-DF2_zero_point_change_to_the_top_eV": -0.11, "rev-vdW-DF2_prefactor_over_the_top_at_300_°C_per_s": "2.8e+12", "log10_rate_constant_per_s": {"rev-vdW-DF2": [11.0, 11.3, 11.5], "r²SCAN+rVV10": [11.4, 11.6, 11.8], "optB88-vdW": [10.1, 10.6, 10.9], "RPBE": [9.6, 10.2, 10.5], "range": [1.8, 1.4, 1.3], "range_without_RPBE": [1.3, 1.0, 0.9]}}, "backward": {"rev-vdW-DF2_zero_point_change_to_the_top_eV": 0.01, "rev-vdW-DF2_prefactor_over_the_top_at_300_°C_per_s": "1.1e+13", "log10_rate_constant_per_s": {"rev-vdW-DF2": [4.0, 5.6, 6.7], "r²SCAN+rVV10": [3.1, 4.9, 6.2], "optB88-vdW": [3.9, 5.6, 6.7], "RPBE": [4.9, 6.4, 7.4], "range": [1.8, 1.5, 1.2], "range_without_RPBE": [0.9, 0.7, 0.5]}}, "from_the_gas": {"about": "Of an ideal gas that is trapped at every collision, and then either leaves or takes this step, on 15 sites a nm².", "collisions_per_site_and_s_at_10_Pa": [8900.0, 8100.0, 7500.0], "log10_chance_per_collision": {"rev-vdW-DF2": [0.0, 0.0, 0.0], "r²SCAN+rVV10": [0.0, 0.0, 0.0], "optB88-vdW": [0.0, 0.0, 0.0], "RPBE": [-4.3, -4.4, -4.4], "range": [4.3, 4.4, 4.4], "range_without_RPBE": [0.0, 0.0, 0.0]}}}, "in_rev-vdW-DF2": {"apart": {"cyclo[CH2CH2CH2CH2CHCH]*": "C to 1 Ir (×2); H to 1 Ir", "cyclo[CH2CH2CH2CHCHCH]*": "C to 1 Ir (×3); H to 1 Ir", "H*": "H to 2 Ir"}, "along_the_path": {"before": {"eV_against_the_top_on_the_structures_mesh": -0.23, "parting_C14–H15_Å": 1.17, "bonded": "C to 1 Ir (×2); H to 1 Ir"}, "top": {"eV_against_the_top_on_the_structures_mesh": 0.0, "parting_C14–H15_Å": 1.51, "bonded": "C to 1 Ir (×3); H to 1 Ir"}, "after": {"eV_against_the_top_on_the_structures_mesh": -0.74, "parting_C14–H15_Å": 2.53, "bonded": "C to 1 Ir (×3); H to 2 Ir"}}, "at_the_top": {"bonds_to_the_slab_Å": {"C1–Ir(s)": [2.15], "C3–Ir(s)": [2.17], "C14–Ir(s)": [2.41], "H15–Ir(s)": [1.71]}, "own_bonds_Å": {"C1–C3": 1.5, "C3–C5": 1.53, "C5–C8": 1.52, "C8–C11": 1.52, "C1–C14": 1.5, "C11–C14": 1.53}, "bader_charge_e": -0.04, "bader_charges_e": {"C1": -0.1, "C3": -0.1, "C5": 0.04, "C8": 0.03, "C11": 0.04, "C14": -0.09}, "work_function_eV": {"clean": 5.81, "with_it": 4.8}, "d_band_centre_of_the_bonded_atoms_when_clean_eV": -2.02, "largest_move_of_a_slab_atom_Å": 0.08, "wavenumbers_cm-1": "733i 90 102 139 192 224 304 344 413 445 515 562 619 693 769 818 835 847 874 903 968 987 1004 1041 1079 1090 1118 1129 1223 1243 1254 1268 1305 1318 1334 1393 1404 1417 1740 2656 2869 2895 2914 2934 2956 2971 2976 3006", "structure_Å": "C1 0.00 0.00 2.05; H2 -0.71 -0.65 2.60; C3 1.43 -0.44 2.13; H4 1.47 -1.52 2.33; C5 2.33 0.29 3.13; H6 2.11 -0.15 4.13; H7 3.39 0.09 2.93; C8 2.08 1.79 3.22; H9 2.47 2.29 2.29; H10 2.66 2.24 4.05; C11 0.60 2.12 3.37; H12 0.42 3.21 3.37; H13 0.23 1.74 4.34; C14 -0.27 1.45 2.30; H15 0.57 2.17 1.28; H16 -1.34 1.66 2.47; Ir(s) -0.60 -0.42 0.04; Ir(s) 2.10 -0.42 0.07; Ir(s) -0.64 2.32 0.08"}}, "notes": ["No barrier was sought between the gas and its adsorbed state."], "run_times": ["a search for a fragment's poses with the learned potential PET-MAD (96 atoms): 608 s on 16 vCPUs (AMD EPYC).", "a search for a step's saddles with the learned potential PET-MAD (96 atoms): 1,263 s on 16 vCPUs (Intel Xeon).", "rev-vdW-DF2 search for a saddle and its ends in our DFT code, with the learned potential PET-MAD choosing the steps (96 atoms): 1,363 s on 16 vCPUs (AMD EPYC).", "rev-vdW-DF2 relaxation of a slab in our DFT code (80 atoms): 58 s on 16 vCPUs (Intel Xeon).", "rev-vdW-DF2 single point on a slab in our DFT code, with a search for lower electronic states, 3 runs (80 to 96 atoms): 29 to 866 s each on 16 vCPUs (AMD EPYC, Intel Xeon).", "r²SCAN+rVV10 single point on a slab in our DFT code, with a search for lower electronic states, 2 runs (80 to 96 atoms): 193 to 237 s each on 16 vCPUs (AMD EPYC).", "optB88-vdW single point on a slab in our DFT code, with a search for lower electronic states, 2 runs (80 to 96 atoms): 49 to 125 s each on 16 vCPUs (AMD EPYC).", "RPBE single point on a slab in our DFT code, with a search for lower electronic states, 2 runs (80 to 96 atoms): 56 to 112 s each on 16 vCPUs (AMD EPYC, Intel Xeon).", "searches for saddles and their ends with a learned potential, and not DFT (96 atoms): 15 s on one shared H100.", "rev-vdW-DF2 force constants of an adsorbate by finite differences in our DFT code, 3 runs (96 atoms): 798 to 1,468 s each on 16 vCPUs (AMD EPYC, Intel Xeon)."]}